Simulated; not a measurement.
{"formula": "Cs3Sr2Br5Cl2", "space_group": "I4/mmm", "property": "spin–orbit splittings at the band edges", "method": {"name": "r²SCAN with spin–orbit coupling", "program": "dft", "known_error": "In our tests on 11 semiconductors with no atom heavier than tellurium, r²SCAN's split-off energies were typically 5% under the measured ones (in Carrier and Wei, arXiv:cond-mat/0403409), while its gaps are usually too narrow, and its spin splittings have had only one test against measurement (Sakano et al., arXiv:1205.3005)."}, "notes": ["The bands, and so the gap, were made self-consistent with spin–orbit coupling, with no atom moved.", "The crystal has an inversion, which with time reversal keeps every level twofold, so no band's spins are split.", "Coordinates of k are in the reciprocal axes of the conventional cell.", "The remaining notes are on the crystal's structure and ground state.", "The gap of a halide in r²SCAN+rVV10 is typically 25 to 35% too narrow, by our tests."], "structure": {"cell": {"a": 5.896, "c": 28.762}, "sites": [["Cs", "2a", 0, 0, 0], ["Cs", "4e", 0, 0, 0.1827], ["Sr", "4e", 0, 0, 0.3958], ["Br", "2b", 0, 0, 0.5], ["Br", "8g", 0, 0.5, 0.0978], ["Cl", "4e", 0, 0, 0.2987]], "relaxed_in": "r²SCAN+rVV10", "starting_structure": "a calculated one from the Alexandria database"}, "values": {"r²SCAN_gap_without_the_coupling_eV": 5.06, "r²SCAN_gap_with_the_coupling_eV": 4.97, "valence_top_at": "zone-boundary point k = (0.5, 0.5, 0)", "conduction_bottom_at": "Γ", "valence_spin_splitting_meV": 0, "valence_spin_splitting_coefficient_α_eV_Å": 0, "conduction_spin_splitting_meV": 0, "conduction_spin_splitting_coefficient_α_eV_Å": 0}, "ground_state": {"method": "r²SCAN+rVV10", "program": "dft", "energy_above_hull_meV_per_atom": 73, "magnetic_order": "none"}, "notes_on_the_results": {"notes": ["Without the coupling, neither edge is a threefold level that lies clear of the other bands, so no split-off energy is given."]}, "run_times": {"this_property": ["r²SCAN single point, 2 runs (12 atoms): 8 s (25 k-points) and 14 s (100 k-points) on 4 vCPUs (Intel Xeon).", "r²SCAN single point with band energies, 2 runs (12 atoms, 25 k-points): 10 s (bands at 11 k-points) and 17 s (bands at 26 k-points) on 4 vCPUs (Intel Xeon).", "r²SCAN+SOC single point with band energies (12 atoms, 25 k-points, with a search for the band edges over many further k-points): 7 s on 16 vCPUs (AMD EPYC).", "Together these used 5.1 vCPU-minutes."]}}